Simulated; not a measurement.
{"formula": "CaC2", "space_group": "C2/m", "property": "lattice thermal conductivity", "of": {"temperature_K": 300}, "method": {"name": "the phonons' Boltzmann equation with three-phonon, four-phonon and isotope scattering, and wave-like tunnelling between branches, on forces from r²SCAN", "program": "The DFT code, phono3py 4.13 and FourPhonon 1.3, with our own scripts for the force constants", "known_error": "In our tests near 300 K, some in PBEsol, crystals that were too anharmonic for this method or had imaginary modes came out at 0.3 to 4 times the measured value."}, "notes": ["An element's sites are numbered in the order in which the structure lists them.", "Wavevectors q are in the reciprocal axes of the conventional cell.", "The remaining notes are on the crystal's structure and ground state.", "The gap in r²SCAN is typically 20 to 30% too narrow, by our tests."], "caution": "Some of these results are doubtful; see the notes after them.", "structure": {"cell": {"a": 7.172, "b": 3.824, "c": 7.393, "beta": 107.03}, "sites": [["Ca", "4i", 0.2033, 0, 0.2465], ["C", "4i", 0.0792, 0, 0.5641], ["C", "4i", 0.4516, 0, 0.058]], "relaxed_in": "r²SCAN", "starting_structure": "a calculated one from the Materials Project"}, "values": {"conductivity_W_per_m_K": null}, "ground_state": {"method": "r²SCAN", "program": "dft", "energy_above_hull_meV_per_atom": 90, "magnetic_order": "none"}, "notes_on_the_results": {"notes": ["The conductivity isn't settled, since the calculation gives its phonons a mean width of 57.8% of their frequencies, counting none as over 100%, which is too wide for the method, whose limit is 8%. That width may be the method's error, since the crystal has stiff bonds, with phonons up to 1931 cm⁻¹, and where such bonds swing, as in a molecular ion, this method can overstate four-phonon scattering. Without four-phonon scattering, whose calculated rates are unsure once they are so high, the mean width would be 2.3%. The fitted force constants give no imaginary phonon.", "The solution itself came to 0.87 W/(m K), as a mean over directions. That and the figures below may be far off, and count as no values. In our tests, crystals that were too anharmonic mostly came out at 0.4 to 0.9 times their measured conductivities, but CuI at 4 times. The force constants were fitted to the forces in 244 randomly displaced supercells, with Born charges found by perturbation theory with r²SCAN.", "By direction, the solution came to 1.10 W/(m K) along a, 0.47 along b and 1.08 along c, and its principal values are 0.47, 1.04 and 1.12. The lowest lies along b.", "The heat capacity is 2.04 MJ/(m³ K). In displacements as large as classical thermal motion's, the cubic forces are 19% of the harmonic ones. The strongest bonds set that figure, which says little of a loosely held atom. Over all the modes, most of which carry little heat, the phonons' widths are on average 57.8% of their frequencies, and would be 2.3% without four-phonon scattering. Four-phonon collisions make 81% of the scattering of those that carry the heat.", "Half of the heat is carried by phonons below 138 cm⁻¹, and nine tenths below 341, in a spectrum that reaches 1931 and whose widest gap runs from 412 to 1919. Half is carried by free paths of over 0.65 nm, in modes that hold 3.2% of the heat capacity. Half is carried by phonons that are faster than 3.5 km/s, and half by those that live longer than 0.21 ps. These medians follow whichever modes still carry the heat, so more scattering can raise them. Those figures are of the mean over directions. In the worst one, half of the heat is carried by modes that hold 2.6% of the heat capacity, and the carriers' velocities have a median component that way of 2.1 km/s, and their lifetimes a median of 0.16 ps. In the best, those are 1.3%, 3.3 km/s and 0.22 ps.", "By frequency, in steps of 50 cm⁻¹ from zero, the shares of the heat are 19, 18, 19, 22, 4, 4, 5 and 8%. By branch, counted from the lowest at each wavevector, the first 6 carry 7, 23, 23, 9, 13 and 7%, and the other 12 together 18%.", "These are the 8 modes with the largest shares of the heat on this mesh of 1,890 wavevectors, each with its number of equivalent wavevectors, its frequency, speed and lifetime, and their joint share: branch 2 at q = (0, 0, 1/7), ×2, 33 cm⁻¹, 5.4 km/s, 4.4 ps, 4.1%; branch 3 at q = (0, 0, 1/7), ×2, 42 cm⁻¹, 6.2 km/s, 3.2 ps, 3.9%; branch 3 at q = (1/9, 0, −1/7), ×2, 60 cm⁻¹, 8.0 km/s, 1.9 ps, 3.7%; branch 3 at q = (1/9, 0, 0), ×2, 35 cm⁻¹, 6.7 km/s, 1.9 ps, 2.1%; branch 2 at q = (1/9, 0, −1/7), ×2, 19 cm⁻¹, 2.7 km/s, 7.6 ps, 1.7%; branch 3 at q = (1/9, 1/15, −1/7), ×4, 62 cm⁻¹, 7.5 km/s, 0.42 ps, 1.1%; branch 3 at q = (0, 1/15, 0), ×2, 40 cm⁻¹, 6.8 km/s, 0.71 ps, 0.9%; branch 2 at q = (0, 1/15, 1/7), ×4, 36 cm⁻¹, 5.6 km/s, 0.56 ps, 0.9%. The modes nearest Γ also stand for the longer waves that the mesh misses, so their shares, and those of the lowest frequencies, depend on the mesh. The four-phonon rates are sampled at random, so the lifetime and share of a mode that is scattered mostly that way can be far off.", "It would be the same with one isotope of each element, and the same by relaxation times, which treat every collision as resisting the flow. Tunnelling between modes gives 67% of it, or 0.59 W/(m K), which is left out of the shares of the heat above. Our own correction for the longest sound waves, which phono3py's mesh samples poorly, gives 3% of the conductivity. In grains of 100 nm, whose walls scatter every phonon, it is 0.86 W/(m K), or 99% as much. That includes 0.59 W/(m K) of tunnelling, which was calculated again with the walls' scattering added to the modes' widths. Of the heat in those grains, tunnelling aside, half is carried below 142 cm⁻¹ and nine tenths below 344, and the lowest three branches carry 50%. With tunnelling, the conductivity within such a grain is 1.09 W/(m K) along a, 0.47 along b and 1.05 along c. Tunnelling isn't calculated again for the mean value with one isotope of each element, but is held at 0.59 W/(m K). No value is given without four-phonon scattering, since it came out over three times as high or unphysical, as can happen where a mode has almost no three-phonon decay on the mesh.", "By the fitted force constants, the lowest optical mode at Γ is 98 cm⁻¹, moving the atoms mostly along b, with 67% of its kinetic energy on Ca and 33% on C (26% on C1); and the lowest mode of the waves that double the cell, at q = (0, 0, 1/2), is 56 cm⁻¹, moving the atoms mostly along b, with 60% of its kinetic energy on Ca and 40% on C (20% on C1 and 20% on C2). A mode can be low because its atoms are heavy, so these shares needn't show which atom is held most loosely.", "At 300 K its phonons are strongly damped. Heat then also shifts their frequencies, which is left out, and can change the value by a third or more. The widths and the four-phonon share may be too high, and the conductivity too low, since the crystal has stiff bonds, with phonons up to 1931 cm⁻¹, and where such bonds swing, as in a molecular ion, this method can overstate four-phonon scattering.", "A separate calculation of its harmonic spectrum, by frozen waves, found no imaginary mode at its own wavevectors."]}, "run_times": {"this_property": ["Drawing of randomly displaced supercells: 1 s on 4 vCPUs (Intel Xeon).", "r²SCAN single point, 236 runs: from 7 s (18 atoms, 16 k-points) to 23 s (30 atoms, 18 k-points) on 4 vCPUs (AMD EPYC), summing to 49 min.", "r²SCAN single point, 12 runs: from 5 s (18 atoms, 4×4×4 k-mesh) to 11 s (30 atoms, 20 k-points) on 16 vCPUs (AMD EPYC), summing to 99 s.", "r²SCAN DFPT permittivity and Born charges with their ground state (6 atoms, 100 k-points, further k-points of its own for the field's response): 4 s on 16 vCPUs (AMD EPYC).", "phono3py and FourPhonon, phonon Boltzmann transport with three-phonon scattering and randomly sampled four-phonon processes, after a fit of force constants to given forces (6 atoms, 1,890 three-phonon q-points): 5.0 min on 16 vCPUs (AMD EPYC).", "Together these used 5.0 vCPU-hours."]}}